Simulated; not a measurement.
{"formula": "CrPt6Cu", "space_group": "Fm-3m", "property": "relaxed structure and formation energy", "method": {"name": "r²SCAN", "program": "our DFT code", "known_error": "On magnetic metals in our tests, it missed measured formation enthalpies by 0.08 eV per atom and volumes by 2% on average. Its competing phases and elements may have used any of our builds. Put on one zero, their energies agreed within 0.13 meV per atom in nine of ten, but about one magnetic run in fifty ended in another state."}, "notes": ["A learned potential took the relaxation's first steps, and DFT finished it. No distortion of lower symmetry was looked for, except any that an order of spins or orbitals brings, so the crystal may be unstable against one.", "The values with spin–orbit coupling rest on a further run, with no atom moved and the spins started along c. All the others leave it out. In our tests on six compounds, our DFT code and VASP differed by 0.01 eV per atom on average in the coupling's effect on the formation energy.", "The hull is built from a list of measured and predicted phases of these elements, in the same method. Most of those were relaxed by a learned potential and then loosely by DFT, which in a few left the potential's cell as it was.", "In our tests the cohesive energies of 22 transition metals missed by 0.4 eV per atom on average, and a compound carries its elements' errors in proportion.", "The states at the Fermi level are averaged over about 0.1 eV.", "The formation energy is relative to antiferromagnetic bcc Cr, fcc Pt and fcc Cu.", "r²SCAN puts the magnetic metals Cr, Fe and Co too low in energy beside many of their compounds, so one that has been made can seem unstable, most of all where that element is among its competing phases. In our tests, the formation energies of CoSb, Co₂P, Zr₂Co, HfCo₂, FeGe, FeSi and Cr₃Si lay about 0.1 to 0.2 eV per atom above measured ones, but those of Pt's alloys with Cr or Fe (CrPt₃, FePt, FePt₃ and Fe₃Pt) lay about as far below.", "r²SCAN can give a metal moments that are too large, or that the real one lacks, and can choose the wrong order."], "values": {"formation_energy_eV_per_atom": -0.224, "energy_above_hull_meV_per_atom": 19, "cohesive_energy_eV_per_atom": 5.41, "band_gap_eV": 0.0, "states_at_fermi_level_per_eV_per_atom": 1.05, "unenhanced_sommerfeld_coefficient_mJ_per_K2_per_mol_of_atoms": 2.47, "density_g_per_cm3": 18.22, "volume_Å3_per_atom": 14.65, "magnetic_order": "antiferromagnetic", "kind_of_order_is_decided_in_this_method": true, "net_moment_μB_per_formula_unit": 0.0, "formation_energy_with_spin_orbit_eV_per_atom": -0.211, "band_gap_with_spin_orbit_eV": 0.0, "states_at_fermi_level_with_spin_orbit_per_eV_per_atom": 1.06, "dimensions_of_bonding": 3, "is_polar": false, "nearest_neighbours_Å": {"Cr–Pt": 2.75, "Pt–Cu": 2.75}, "neighbours": {"Cr": "12 Pt at 2.75 Å [cuboctahedron]", "Pt": "2 Cr at 2.75 Å, 8 Pt at 2.75 Å and 2 Cu at 2.75 Å [cuboctahedron]", "Cu": "12 Pt at 2.75 Å [cuboctahedron]"}, "shortest_distances_of_other_pairs_Å": {"Cr–Cu": 3.88}, "lowest_mixture_of_other_formulas": [{"formula": "Cr2Pt9Cu", "space_group": "P4/mmm", "share_of_atoms": 0.75, "formation_energy_eV_per_atom": -0.27, "structure_is_from": "Alexandria"}, {"formula": "Pt3Cu", "space_group": "Cmmm", "share_of_atoms": 0.25, "formation_energy_eV_per_atom": -0.141, "structure_is_from": "Alexandria"}], "energy_above_that_mixture_meV_per_atom": 14}, "structure": {"cell": {"a": 7.768}, "sites": [["Cr", "4a", 0, 0, 0], ["Pt", "24d", 0, 0.25, 0.25], ["Cu", "4b", 0.5, 0.5, 0.5]], "relaxed_in": "r²SCAN", "before_relaxation": {"source": "a calculated one, made by putting other elements into a structure from the Materials Project or the Crystallography Open Database and relaxing it with the learned potential PET-OMat", "space_group": "Fm-3m", "cell": {"a": 7.779}, "sites": [["Cr", "4a", 0, 0, 0], ["Pt", "24d", 0, 0.25, 0.25], ["Cu", "4b", 0.5, 0.5, 0.5]]}}, "notes_on_the_results": {"notes": ["The crystal lies 19 meV per atom above another structure of this formula, one from Alexandria in space group P4/mmm. That structure has a formation energy of −0.243 eV per atom and 14.6 Å³ per atom, and is listed with 8 atoms in its primitive cell. On its own mesh of k-points, that structure's gap is zero in r²SCAN."]}, "run_times": {"relaxation_and_ground_state": ["Our DFT code, r²SCAN single point, 10 runs (spin-polarised): from 5 s (8 atoms, 8×8×8 k-mesh, light settings) to 78 s (16 atoms, 512 k-points) on 4 vCPUs, summing to 4.4 min.", "Our DFT code, r²SCAN relaxation (8 atoms, 7×7×7 k-mesh, spin-polarised, 5 steps): 19 s on 4 vCPUs (Intel Xeon 6975P-C).", "Our DFT code, r²SCAN relaxation (16 atoms, 512 k-points, spin-polarised, 4 steps): 5 s on one H100 GPU.", "Our DFT code, r²SCAN single point (16 atoms, 500 k-points, spin-polarised): 39 s on one H100 GPU.", "Our DFT code, r²SCAN relaxation (16 atoms, 500 k-points, spin-polarised, 5 steps): 13 min on 16 vCPUs (Intel Xeon).", "Our DFT code, r²SCAN single point with band energies (16 atoms, 512 k-points, bands at 98 k-points, spin-polarised): 99 s on 4 vCPUs (Intel Xeon 6975P-C).", "Our DFT code, r²SCAN single point with density of states (16 atoms, 108 k-points, 864-point k-mesh for the density of states, spin-polarised): 21 s on 16 vCPUs (AMD EPYC).", "Our DFT code, r²SCAN+SOC single point with density of states (16 atoms, 108 k-points, 864-point k-mesh for the density of states): 98 s on 16 vCPUs (Intel Xeon 6975P-C).", "Together these used 4.5 vCPU-hours and 44 s of an H100."]}}